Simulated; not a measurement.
{"formula": "C12H36Br8N6O2Pd3", "space_group": "P-1", "property": "electric field gradients and quadrupole couplings", "method": {"name": "r²SCAN+rVV10", "program": "dft", "known_error": "In our tests on 74 crystals, 83 quadrupole couplings of various elements lay typically 10% from the measured ones, and within 25% four times in five, though small ones can be far off."}, "notes": ["The gradients are for atoms at rest. Vzz is the tensor's principal value of largest size. A coupling is the size of eQVzz/h, for the isotope's tabulated quadrupole moment Q (Stone, IAEA, INDC(NDS)-0833, 2021). A site's number counts its element's sites in the structure's order.", "Our tests had no ²H, and no ¹⁴N in a molecule. Where water or a CH₃, NH₃ or NH₄ group turns, a measured coupling is an average, and can be far smaller."], "caution": "Some of these results are doubtful; see the notes after them.", "structure": {"cell": {"a": 8.783, "b": 8.847, "c": 11.446, "alpha": 69.16, "beta": 75.57, "gamma": 60.2}, "sites": [["N", "2i", 0.123, 0.526, 0.6963], ["N", "2i", 0.3107, 0.9231, 0.6643], ["N", "2i", 0.4703, 0.3231, 0.8119], ["H", "2i", 0.0435, 0.7076, 0.4158], ["H", "2i", 0.0652, 0.334, 0.1797], ["H", "2i", 0.0355, 0.8724, 0.6495], ["H", "2i", 0.0391, 0.8757, 0.8018], ["H", "2i", 0.0591, 0.4469, 0.7246], ["H", "2i", 0.0767, 0.619, 0.6128], ["H", "2i", 0.116, 0.8306, 0.4204], ["H", "2i", 0.1173, 0.5713, 0.9809], ["H", "2i", 0.1644, 0.3748, 0.9424], ["H", "2i", 0.2163, 1.0216, 0.6032], ["H", "2i", 0.2932, 0.9714, 0.739], ["H", "2i", 0.356, 0.6879, 0.6302], ["H", "2i", 0.3446, 0.704, 0.8944], ["H", "2i", 0.4255, 0.393, 0.9761], ["H", "2i", 0.4053, 0.6872, 0.2144], ["H", "2i", 0.4332, 0.9027, 0.6188], ["H", "2i", 0.4641, 0.4071, 0.1982], ["H", "2i", 0.4894, 0.1984, 0.8707], ["Pd", "1a", 0, 0, 0], ["Pd", "2i", 0.3769, 0.3382, 0.6586], ["C", "2i", 0.0759, 0.6231, 0.7921], ["C", "2i", 0.1024, 0.793, 0.7353], ["C", "2i", 0.1766, 0.5009, 0.9076], ["C", "2i", 0.2958, 0.7489, 0.7084], ["C", "2i", 0.3704, 0.4577, 0.8849], ["C", "2i", 0.3957, 0.6283, 0.8242], ["O", "2i", 0.0171, 0.8013, 0.4535], ["Br", "2i", 0.1257, 0.7151, 0.1649], ["Br", "2i", 0.2831, 0.0133, 0.9466], ["Br", "2i", 0.2797, 0.349, 0.4709], ["Br", "2i", 0.3395, 0.9242, 0.3645]], "relaxed_in": "r²SCAN+rVV10", "starting_structure": "a measured one from the Crystallography Open Database"}, "values": {"sites": {"N1": {"Vzz_1e21_V_per_m2": -3.3, "asymmetry": 0.84, "isotope": "14N", "quadrupole_coupling_size_MHz": 1.63, "highest_NQR_line_MHz": 1.57}, "N2": {"Vzz_1e21_V_per_m2": 1.45, "asymmetry": 0.65, "isotope": "14N", "quadrupole_coupling_size_MHz": 0.719, "highest_NQR_line_MHz": 0.656}, "N3": {"Vzz_1e21_V_per_m2": -3.43, "asymmetry": 0.59, "isotope": "14N", "quadrupole_coupling_size_MHz": 1.7, "highest_NQR_line_MHz": 1.52}, "H1": {"Vzz_1e21_V_per_m2": 4.06, "asymmetry": 0.1, "isotope": "2H", "quadrupole_coupling_size_MHz": 0.281, "highest_NQR_line_MHz": 0.218}, "H2": {"Vzz_1e21_V_per_m2": 2.6, "asymmetry": 0.05, "isotope": "2H", "quadrupole_coupling_size_MHz": 0.18, "highest_NQR_line_MHz": 0.137}, "H3": {"Vzz_1e21_V_per_m2": 2.73, "asymmetry": 0.03, "isotope": "2H", "quadrupole_coupling_size_MHz": 0.188, "highest_NQR_line_MHz": 0.143}, "H4": {"Vzz_1e21_V_per_m2": 2.6, "asymmetry": 0.04, "isotope": "2H", "quadrupole_coupling_size_MHz": 0.179, "highest_NQR_line_MHz": 0.136}, "H5": {"Vzz_1e21_V_per_m2": 3.17, "asymmetry": 0.07, "isotope": "2H", "quadrupole_coupling_size_MHz": 0.219, "highest_NQR_line_MHz": 0.168}, "H6": {"Vzz_1e21_V_per_m2": 2.9, "asymmetry": 0.09, "isotope": "2H", "quadrupole_coupling_size_MHz": 0.2, "highest_NQR_line_MHz": 0.155}, "H7": {"Vzz_1e21_V_per_m2": 3.73, "asymmetry": 0.12, "isotope": "2H", "quadrupole_coupling_size_MHz": 0.258, "highest_NQR_line_MHz": 0.201}, "H8": {"Vzz_1e21_V_per_m2": 2.67, "asymmetry": 0.03, "isotope": "2H", "quadrupole_coupling_size_MHz": 0.184, "highest_NQR_line_MHz": 0.14}, "H9": {"Vzz_1e21_V_per_m2": 2.65, "asymmetry": 0.03, "isotope": "2H", "quadrupole_coupling_size_MHz": 0.183, "highest_NQR_line_MHz": 0.139}, "H10": {"Vzz_1e21_V_per_m2": 2.65, "asymmetry": 0.04, "isotope": "2H", "quadrupole_coupling_size_MHz": 0.183, "highest_NQR_line_MHz": 0.139}, "H11": {"Vzz_1e21_V_per_m2": 2.87, "asymmetry": 0.02, "isotope": "2H", "quadrupole_coupling_size_MHz": 0.198, "highest_NQR_line_MHz": 0.15}, "H12": {"Vzz_1e21_V_per_m2": 2.57, "asymmetry": 0.06, "isotope": "2H", "quadrupole_coupling_size_MHz": 0.177, "highest_NQR_line_MHz": 0.136}, "H13": {"Vzz_1e21_V_per_m2": 2.61, "asymmetry": 0.04, "isotope": "2H", "quadrupole_coupling_size_MHz": 0.18, "highest_NQR_line_MHz": 0.137}, "H14": {"Vzz_1e21_V_per_m2": 2.61, "asymmetry": 0.04, "isotope": "2H", "quadrupole_coupling_size_MHz": 0.18, "highest_NQR_line_MHz": 0.137}, "H15": {"Vzz_1e21_V_per_m2": 3.18, "asymmetry": 0.08, "isotope": "2H", "quadrupole_coupling_size_MHz": 0.22, "highest_NQR_line_MHz": 0.17}, "H16": {"Vzz_1e21_V_per_m2": 3.05, "asymmetry": 0.02, "isotope": "2H", "quadrupole_coupling_size_MHz": 0.211, "highest_NQR_line_MHz": 0.159}, "H17": {"Vzz_1e21_V_per_m2": 2.66, "asymmetry": 0.03, "isotope": "2H", "quadrupole_coupling_size_MHz": 0.184, "highest_NQR_line_MHz": 0.139}, "H18": {"Vzz_1e21_V_per_m2": 3.31, "asymmetry": 0.08, "isotope": "2H", "quadrupole_coupling_size_MHz": 0.229, "highest_NQR_line_MHz": 0.176}, "Pd1": {"Vzz_1e21_V_per_m2": null}, "Pd2": {"Vzz_1e21_V_per_m2": null}, "C1": {"Vzz_1e21_V_per_m2": 2.75, "asymmetry": 0.18}, "C2": {"Vzz_1e21_V_per_m2": -0.74, "asymmetry": 0.84}, "C3": {"Vzz_1e21_V_per_m2": 0.82, "asymmetry": 1.0}, "C4": {"Vzz_1e21_V_per_m2": 4.1, "asymmetry": 0.2}, "C5": {"Vzz_1e21_V_per_m2": 2.78, "asymmetry": 0.21}, "C6": {"Vzz_1e21_V_per_m2": -0.86, "asymmetry": 0.71}, "O": {"Vzz_1e21_V_per_m2": -14.1, "asymmetry": 0.81, "isotope": "17O", "quadrupole_coupling_size_MHz": 8.72, "highest_NQR_line_MHz": 2.38}, "Br1": {"Vzz_1e21_V_per_m2": 37.2, "asymmetry": 0.05, "Vzz_axis": "towards a neighbouring Pd", "isotope": "79Br", "quadrupole_coupling_size_MHz": 278, "highest_NQR_line_MHz": 139}, "Br2": {"Vzz_1e21_V_per_m2": 38.1, "asymmetry": 0.26, "Vzz_axis": "towards a neighbouring Pd", "isotope": "79Br", "quadrupole_coupling_size_MHz": 284, "highest_NQR_line_MHz": 144}, "Br3": {"Vzz_1e21_V_per_m2": 32.6, "asymmetry": 0.05, "Vzz_axis": "towards a neighbouring Pd", "isotope": "79Br", "quadrupole_coupling_size_MHz": 243, "highest_NQR_line_MHz": 122}, "Br4": {"Vzz_1e21_V_per_m2": 32.0, "asymmetry": 0.32, "Vzz_axis": "towards a neighbouring Pd", "isotope": "79Br", "quadrupole_coupling_size_MHz": 239, "highest_NQR_line_MHz": 121}}}, "ground_state": {"method": "r²SCAN+rVV10", "program": "dft", "energy_above_hull_meV_per_atom": 95, "magnetic_order": "none"}, "notes_on_the_results": {"notes": ["In 10²¹ V/m², Vzz comes out as −17.0 (asymmetry 0.02) at Pd1 and −12.5 (asymmetry 0.04) at Pd2. That isn't given as a value, since it's what is left of large parts that cancel, on which our codes have disagreed.", "By Löwdin's projections, Br1's p orbital along the axis of Vzz holds 1.60 electrons, and the two across it 1.93 each on average; Br2's p orbital along the axis of Vzz holds 1.61 electrons, and the two across it 1.94 each on average; Br3's p orbital along the axis of Vzz holds 1.65 electrons, and the two across it 1.94 each on average. These counts move charge from anions to cations, so they compare only between sites with like neighbours, and to about 0.03 electron. In our tests such counts followed large changes of a gradient, but not always those of about 10%.", "Where the asymmetry is near 1, Vzz's sign and axis say little.", "The remaining notes are on the crystal's structure and ground state.", "In our tests on crystals of molecules, so narrow a gap in r²SCAN+rVV10 was typically 25 to 40% narrower than HSE06's."]}, "run_times": {"this_property": ["r²SCAN+rVV10 single point with electric field gradients (67 atoms, 75 k-points): 39 s on 16 vCPUs (Intel Xeon).", "r²SCAN+rVV10 single point (67 atoms, 75 k-points): 98 s on 16 vCPUs (Intel Xeon).", "Together these used 37 vCPU-minutes."]}}